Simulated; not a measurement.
{"material": "amorphous Sb₁₇Ge₁₃Te₅₉Se₁₁", "family": "selector and phase-change alloys", "design": {"base": "Te", "second": "Se", "second_percent": 11, "third": "Ge", "third_percent": 13, "fourth": "Sb", "fourth_percent": 17}, "nominal_atomic_percent": {"Ge": 13.0, "Sb": 17.0, "Se": 11.0, "Te": 59.0}, "method": "One cell of this glass, which learned potentials quenched from the melt and DFT then relaxed. One cell's values scatter about the glass's. The melts were cooled under a load, which was chosen to bring six trial glasses near their measured densities. So fast a quench leaves more disorder than a real glass has, and the composition may really crystallise or unmix. The cells were relaxed in r²SCAN+rVV10 at one k-point, without spin, first by VASP and then more tightly by our DFT code, which moved this cell's atoms by up to 0.17 Å. The density, the neighbours, the spectrum and HSE06's levels are our DFT code's, of the cells as it left them. The moduli, the formation energy and any dielectric constant are VASP's, of the cells as VASP had left them. A cell counts as relaxed if no force is over 0.15 eV/Å. A learned potential proposes how the ions follow a strain or a field, and directions in which it slides are pinned. That can leave one cell's modulus a fifth too high. The moduli are Voigt's averages, an upper bound. Neighbours are counted within 0.4 Å of the sum of their covalent radii but not across four-membered rings, and their means are over the atoms. The mean bond length averages each kind of bond's median. The formation energy is from the elements' crystals and molecules, whose runs had their own cutoff and k-meshes, with no correction. The electrons' responses are plain r²SCAN's. The spectrum is our DFT code's, of independent electrons on a 2×2×2 mesh, with the empty bands raised by HSE06's shift. Tauc's line is fitted where α is 100,000 to 400,000 per cm. The index is at 1550 nm, from that spectrum alone. The index leaves out the defects' absorption, below the Tauc gap or under 0.25 eV in r²SCAN. From that cut up to the foot of the range of Tauc's fit, or to 0.2 eV above the cut if that is higher, ε₂ is capped by a curve of Tauc's form, (1 − cut/E)², which is scaled to meet the spectrum there, so that ε₂ falls to zero with no step. That shape is a choice. The cut, and the share of ε₂ that the cap keeps, are the whole glass's. A nearly gapless cell's index can be a fifth from the others'. In plain r²SCAN this cell's gap is 0.26 eV at Γ, but it has none on the spectrum's mesh, so a gap at Γ overstates its band gap.", "check_against_measurements": {"summary": "Against measurements on chalcogenide films and glasses, this method's mean error, and its root-mean-square error in a change, were: density 3% low and 4% (32 cases, and 1 with no value); Young's modulus 14% low and 20% (32 cases); index 7% high and 11% (18 cases); dielectric constant κ 4% high and 24% (8 cases, and 2 with no value); Tauc gap 22% low and 29% (27 cases). Over amorphous materials of all sorts, they were 1% high and 2% for 50 bond lengths, and 1% high and 13% for 53 coordination numbers. Between like materials the Tauc gap did no better than predicting no change. There were too few cases to judge dielectric constant κ. No formation energy or thermal conductivity was compared. The check didn't have the cap on the spectrum, or our DFT code's relaxation, spectra and levels, so the errors with those are untested.", "properties": {"density": {"bar": "met", "least_change_taken_as_resolved": "10%"}, "Young's modulus": {"bar": "missed, with an error in a change of 20%, against a bar of 13% and 44% for predicting no change", "least_change_taken_as_resolved": "22%"}, "refractive index": {"bar": "missed, with an error in a change of 11%, against a bar of 3.5% and 22% for predicting no change", "least_change_taken_as_resolved": "13%"}, "mean bond length": {"bar": "missed, with an error in a change of 2.7% among films, against a bar of 2% and 22% for predicting no change", "least_change_taken_as_resolved": "4%"}, "mean coordination number": {"bar": "missed, with an error in a change of 13% (15% among films), against a bar of 10% and 69% for predicting no change", "least_change_taken_as_resolved": "17%"}}, "failed": {"Tauc gap, between like materials": "an error in a change of 29%, against a bar of 9% and 24% for predicting no change"}}, "atoms_in_the_cell": {"Ge": 13, "Sb": 16, "Se": 11, "Te": 58}, "density_g_per_cm3": 5.605, "youngs_modulus_gpa": null, "mean_coordination": 2.551, "mean_bond_length_angstrom": 2.739, "formation_energy_ev_per_atom": -0.0, "refractive_index": 4.451, "tauc_gap_ev": 0.703, "bulk_modulus_gpa": null, "shear_modulus_gpa": null, "hse06_gap_between_levels_at_gamma_ev": 0.356, "failures": ["It gave no response to a field. As VASP had left it, its gap in r²SCAN is under 0.25 eV, which is too narrow for a finite field."], "structure_from_the_learned_potential": {"cubic_cell_side_angstrom": 14.802, "positions_angstrom": {"Ge": [[4.936, 4.982, 8.124], [12.97, 5.958, 11.634], [11.027, 13.887, 4.568], [2.444, 7.483, 10.122], [1.567, 1.225, 5.261], [6.165, 8.277, 10.237], [5.175, 6.116, 5.892], [8.128, 11.822, 10.143], [14.634, 9.984, 8.745], [14.398, 9.295, 0.817], [5.685, 2.338, 5.616], [14.642, 2.177, 8.265], [6.681, 0.012, 11.344]], "Sb": [[8.006, 10.437, 13.721], [3.396, 11.29, 8.818], [4.688, 4.622, 13.067], [9.524, 4.852, 11.561], [14.54, 12.804, 1.981], [9.321, 8.825, 3.344], [5.729, 10.28, 5.054], [13.407, 7.408, 5.895], [10.69, 9.133, 10.418], [10.629, 10.881, 6.797], [9.605, 1.215, 14.002], [1.148, 6.011, 1.116], [3.286, 9.743, 1.319], [3.879, 3.124, 2.324], [10.851, 7.352, 14.603], [14.299, 13.215, 6.191]], "Se": [[7.743, 1.172, 6.076], [7.877, 14.053, 9.404], [12.557, 11.183, 8.742], [1.36, 13.648, 4.429], [2.988, 5.115, 9.414], [0.38, 5.168, 11.587], [4.57, 2.686, 7.65], [0.512, 4.262, 7.373], [1.414, 0.475, 7.712], [7.959, 14.082, 13.292], [8.551, 10.167, 8.488]], "Te": [[11.444, 5.626, 9.562], [2.863, 11.496, 13.956], [11.39, 3.646, 1.964], [12.617, 11.635, 4.308], [12.999, 4.567, 6.069], [4.271, 13.841, 11.323], [13.019, 0.956, 4.837], [0.901, 9.924, 2.986], [0.688, 0.321, 12.903], [12.216, 0.05, 10.469], [13.438, 11.428, 14.513], [7.211, 14.638, 2.442], [1.072, 10.594, 10.881], [7.185, 2.62, 0.913], [7.085, 5.778, 9.38], [12.802, 8.487, 12.393], [2.977, 6.991, 4.807], [8.581, 8.057, 12.152], [0.598, 3.81, 14.226], [2.008, 4.464, 4.101], [4.067, 8.625, 8.239], [5.89, 11.158, 11.307], [12.989, 0.433, 1.646], [9.723, 2.298, 3.713], [9.5, 2.056, 10.847], [10.114, 10.07, 0.88], [8.3, 11.292, 4.403], [14.524, 7.405, 8.517], [9.471, 5.738, 2.009], [9.801, 4.657, 5.345], [2.943, 1.549, 11.802], [3.985, 5.709, 0.85], [10.722, 7.825, 6.452], [1.184, 2.161, 1.79], [4.183, 0.664, 4.37], [6.224, 4.441, 4.178], [6.052, 8.648, 0.063], [10.234, 11.668, 11.717], [10.015, 14.427, 1.711], [12.851, 7.446, 1.835], [4.353, 7.664, 12.15], [5.448, 12.311, 6.935], [7.126, 7.821, 6.084], [7.282, 5.038, 14.128], [1.312, 10.876, 6.747], [1.281, 8.092, 14.002], [10.253, 13.751, 7.103], [12.14, 14.657, 13.295], [6.684, 2.541, 10.836], [8.686, 3.131, 7.421], [6.732, 7.894, 2.698], [13.963, 2.286, 10.829], [5.891, 12.92, 0.707], [12.208, 1.636, 7.505], [11.682, 4.517, 13.439], [4.298, 11.999, 2.825], [4.828, 1.863, 14.206], [2.094, 13.978, 0.365]]}}, "structure_relaxed_by_dft": {"cubic_cell_side_angstrom": 14.898, "positions_angstrom": {"Ge": [[4.929, 5.035, 8.03], [12.949, 6.072, 11.693], [11.334, 13.937, 4.627], [2.575, 7.584, 10.095], [1.585, 1.42, 4.756], [6.251, 8.341, 10.349], [5.253, 6.225, 5.857], [8.217, 11.838, 10.212], [14.798, 10.089, 8.807], [14.565, 9.383, 0.788], [5.667, 2.373, 5.487], [14.431, 2.127, 8.444], [6.615, 14.849, 11.343]], "Sb": [[8.077, 10.513, 13.861], [3.531, 11.412, 8.811], [4.921, 4.276, 13.166], [9.523, 5.03, 11.584], [14.559, 12.753, 2.215], [9.325, 8.817, 3.404], [5.81, 10.241, 5.064], [13.67, 7.471, 5.919], [10.796, 9.169, 10.489], [10.752, 10.983, 6.828], [9.38, 1.455, 13.641], [1.146, 5.967, 0.868], [3.424, 9.742, 1.323], [3.775, 3.2, 2.341], [10.925, 7.479, 14.759], [14.556, 13.629, 6.472]], "Se": [[7.731, 1.24, 5.951], [7.802, 14.035, 9.425], [12.657, 11.187, 8.848], [1.337, 13.787, 4.502], [3.02, 5.208, 9.38], [0.32, 5.25, 11.625], [4.489, 2.753, 7.497], [0.393, 4.235, 7.635], [1.113, 0.398, 7.963], [7.944, 14.19, 13.261], [8.651, 10.272, 8.489]], "Te": [[11.504, 5.697, 9.582], [2.957, 11.556, 14.131], [11.719, 4.131, 2.485], [12.585, 11.657, 4.281], [13.271, 4.607, 6.035], [4.162, 14.001, 11.264], [13.126, 1.034, 4.895], [0.981, 9.913, 2.985], [0.797, 14.674, 13.33], [12.45, 14.557, 10.82], [13.531, 11.531, 14.66], [7.306, 14.657, 2.716], [1.144, 10.651, 10.942], [7.224, 2.303, 1.192], [7.195, 5.706, 9.271], [12.923, 8.597, 12.417], [3.052, 7.232, 4.862], [8.702, 8.101, 12.28], [0.463, 3.953, 13.839], [1.996, 4.777, 4.074], [4.23, 8.71, 8.28], [6.009, 11.062, 11.383], [13.214, 0.367, 1.859], [9.882, 2.609, 3.943], [9.497, 2.145, 10.781], [10.18, 10.141, 0.967], [8.32, 11.317, 4.427], [14.787, 7.491, 8.56], [9.541, 5.834, 1.95], [9.673, 4.902, 5.651], [2.659, 1.373, 12.091], [3.997, 5.649, 0.646], [10.993, 8.009, 6.392], [1.118, 2.072, 1.994], [4.191, 0.689, 4.21], [6.177, 4.53, 4.093], [6.061, 8.655, 14.824], [10.351, 11.705, 11.769], [10.349, 14.613, 2.238], [13.049, 7.508, 1.803], [4.422, 7.557, 12.153], [5.509, 12.337, 6.912], [7.287, 7.851, 6.173], [7.468, 4.817, 14.256], [1.383, 11.092, 6.85], [1.358, 8.2, 14.051], [9.998, 13.903, 6.806], [11.879, 0.035, 13.481], [6.713, 2.478, 10.719], [8.329, 3.338, 7.521], [6.773, 7.934, 2.554], [13.744, 2.164, 10.97], [6.141, 12.936, 0.812], [12.078, 1.741, 7.484], [11.666, 4.641, 13.498], [4.418, 12.032, 2.831], [4.932, 1.679, 14.448], [2.259, 13.899, 0.666]]}}, "structure_as_vasp_had_left_it": {"cubic_cell_side_angstrom": 14.907, "positions_angstrom": {"Ge": [[4.927, 5.039, 8.058], [12.983, 6.044, 11.708], [11.331, 13.949, 4.608], [2.559, 7.636, 10.09], [1.583, 1.404, 4.788], [6.248, 8.327, 10.354], [5.24, 6.222, 5.879], [8.239, 11.837, 10.217], [14.804, 10.079, 8.808], [14.547, 9.379, 0.818], [5.659, 2.374, 5.518], [14.46, 2.135, 8.429], [6.665, 14.848, 11.363]], "Sb": [[8.089, 10.52, 13.874], [3.547, 11.436, 8.809], [4.88, 4.352, 13.164], [9.554, 5.019, 11.585], [14.568, 12.774, 2.181], [9.292, 8.745, 3.429], [5.812, 10.261, 5.066], [13.689, 7.489, 5.908], [10.807, 9.147, 10.486], [10.733, 10.979, 6.804], [9.476, 1.415, 13.685], [1.118, 5.974, 0.922], [3.39, 9.787, 1.332], [3.784, 3.189, 2.327], [10.932, 7.469, 14.757], [14.544, 13.629, 6.447]], "Se": [[7.723, 1.231, 5.99], [7.856, 14.045, 9.439], [12.659, 11.155, 8.854], [1.334, 13.783, 4.487], [3.02, 5.227, 9.408], [0.345, 5.224, 11.66], [4.481, 2.75, 7.532], [0.415, 4.26, 7.642], [1.136, 0.423, 7.89], [7.978, 14.195, 13.302], [8.653, 10.263, 8.493]], "Te": [[11.541, 5.67, 9.585], [2.948, 11.607, 14.136], [11.696, 4.129, 2.513], [12.615, 11.676, 4.276], [13.326, 4.619, 5.996], [4.214, 13.977, 11.308], [13.13, 1.042, 4.871], [0.956, 9.917, 3.014], [0.804, 14.848, 13.298], [12.421, 14.55, 10.742], [13.51, 11.513, 14.669], [7.303, 14.721, 2.681], [1.174, 10.581, 10.95], [7.237, 2.408, 1.12], [7.192, 5.718, 9.306], [12.932, 8.578, 12.427], [3.021, 7.218, 4.905], [8.696, 8.094, 12.301], [0.474, 3.944, 13.894], [1.994, 4.753, 4.073], [4.239, 8.721, 8.273], [6.023, 11.088, 11.397], [13.203, 0.362, 1.831], [9.851, 2.59, 3.958], [9.53, 2.126, 10.812], [10.171, 10.104, 0.997], [8.35, 11.3, 4.428], [14.798, 7.48, 8.564], [9.518, 5.813, 1.929], [9.684, 4.869, 5.68], [2.735, 1.419, 12.006], [3.978, 5.67, 0.673], [10.995, 7.995, 6.386], [1.114, 2.088, 1.989], [4.196, 0.681, 4.23], [6.175, 4.527, 4.115], [6.024, 8.706, 14.838], [10.374, 11.685, 11.773], [10.312, 14.619, 2.205], [13.035, 7.493, 1.832], [4.386, 7.613, 12.168], [5.53, 12.363, 6.929], [7.278, 7.855, 6.182], [7.445, 4.88, 14.254], [1.381, 11.095, 6.853], [1.336, 8.2, 14.091], [10.041, 13.909, 6.819], [11.939, 14.828, 13.436], [6.744, 2.473, 10.753], [8.32, 3.316, 7.558], [6.715, 7.942, 2.555], [13.772, 2.122, 10.96], [6.121, 12.971, 0.816], [12.098, 1.769, 7.471], [11.692, 4.614, 13.513], [4.413, 12.066, 2.851], [4.936, 1.73, 14.414], [2.236, 13.986, 0.62]]}}, "electronic_dielectric_constant": null, "notes_on_the_results": {"why_null": "Values of youngs_modulus_gpa, bulk_modulus_gpa and shear_modulus_gpa that aren't known to be sound are left out."}, "run_times": ["melt and quench on a learned NEP in LAMMPS, and an anneal on PET-MAD-S 1.6, 6 runs (98 to 102 atoms): 694 to 1,109 s each on 4 vCPUs (AMD EPYC, Intel Xeon).", "r²SCAN+rVV10 relaxation in our DFT code, 6 runs (98 to 102 atoms): 370 to 996 s each on 8 vCPUs (Intel Xeon).", "r²SCAN optical spectrum and HSE06 levels in our DFT code, 6 runs (98 to 102 atoms): 147 to 240 s each on 16 vCPUs (AMD EPYC, Intel Xeon)."]}